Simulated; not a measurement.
{"formula": "NiSeO4", "space_group": "C2/c", "property": "band gap and magnetic moments under pressure", "method": {"name": "r²SCAN+U (U = 2.4 eV on Ni), from cells of slightly less and more volume with the shape and atoms relaxed, at 0 K", "program": "dft", "known_error": "In our tests of r²SCAN on nine mostly stiff crystals without moments, the gap's dE/d ln V was on average 1.0 eV from the measured one and its dE/dP 7 meV per GPa, though a soft crystal's error per GPa can be many times that, and those tests say nothing of a magnet's slopes."}, "notes": ["The remaining notes are on the crystal's structure and ground state.", "In our tests on oxides of divalent Mn or Ni, the gap in r²SCAN with a U was mostly too narrow, by up to 1.8 eV.", "r²SCAN+U can choose the wrong magnetic order, or give one to a crystal that really has none."], "structure": {"cell": {"a": 8.022, "b": 5.634, "c": 7.42, "beta": 96.61}, "sites": [["Ni", "4c", 0.25, 0.25, 0], ["Se", "4e", 0, 0.0965, 0.25], ["O", "8f", 0.0176, 0.2597, 0.0689], ["O", "8f", 0.1766, 0.0581, 0.7793]], "relaxed_in": "r²SCAN+U (U = 2.4 eV on Ni)", "starting_structure": "a calculated one from the Alexandria database"}, "values": {"gap_slope_with_pressure_meV_per_GPa": 60.8, "gap_slope_with_log_volume_eV": -1.42, "least_direct_gap_slope_with_log_volume_eV": -2.1, "log_moment_slope_with_log_volume": 0.09, "hydrostatic_bulk_modulus_GPa": 23.3}, "ground_state": {"method": "r²SCAN+U", "program": "dft", "energy_above_hull_meV_per_atom": 124, "band_gap_eV": 2.89, "magnetic_order": "antiferromagnetic"}, "notes_on_the_results": {"notes": ["With 2% less and more volume (steps of 0.02 in ln V), and the shape and atoms relaxed, in the same magnetic order, the pressure changes by +0.50 and −0.43 GPa, which is a bulk modulus of 23.3 GPa. Each 1% of volume changes a by 0.14%, b by 0.26% and c by 0.60%, and the angles too.", "The r²SCAN+U gap changes by +30 meV when squeezed and by −27 meV when stretched, so dE/d ln V is −1.42 eV and dE/dP is 60.8 meV per GPa.", "The least direct gap changes by +45 meV when squeezed and by −39 meV when stretched, so its dE/d ln V is −2.10 eV and its dE/dP is 90.1 meV per GPa.", "The integral of the spin density's size, which is 0.33 μB per atom, changes by −0.18% when squeezed and by +0.17% when stretched, so d ln m/d ln V is 0.09.", "The remaining notes are on the crystal's structure and ground state.", "The crystal lies 124 meV per atom above another structure of this formula, a measured one (COD 1537319) in space group Cmcm."]}, "run_times": {"this_property": ["r²SCAN+U relaxation in a fixed cell, 9 runs (12 atoms, 256 k-points, spin-polarised): from 27 s (2 steps) to 2.5 min (5 steps) on 16 vCPUs, summing to 9.0 min.", "r²SCAN+U single point with band energies, 3 runs (12 atoms, 256 k-points, spin-polarised): from 19 s (bands at 88 k-points) to 42 s (bands at 89 k-points) on 16 vCPUs, summing to 97 s.", "Together these used 2.8 vCPU-hours."]}}